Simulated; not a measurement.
{"formula": "C16H20CuN4O6", "space_group": "P-1", "property": "dielectric response", "method": {"name": "r²SCAN+rVV10 finite displacements for the vibrations and the Born charges, by forces and Berry phases, and HSE06 perturbation theory for the electronic permittivity, at 0 K, in its magnetic order", "program": "dft", "known_error": "In our tests of this method on magnetic insulators in which HSE06 gave a value, most of them with a U, the electronic permittivity was typically 5% from the measured one (12 crystals, whose mean errors reached 10%), and the static one typically 7% (15, many measured at room temperature, whose mean errors reached 21%), but no tested crystal was molecular or hydrogen-bonded or was made of layers or chains."}, "notes": ["Perturbation theory here doesn't take r²SCAN with spin, so the electronic permittivity is HSE06's, on the same structure.", "Harmonic stretches of bonds to H lie several per cent above the real ones.", "The indices and the reflectance, at normal incidence, hold well below the gap and above the vibrations, and the polarisability is by Clausius and Mossotti's relation. A single permittivity is a mean over directions, and the single index and the reflectance follow from the mean electronic permittivity. The principal indices are listed lowest first, and the birefringence is their spread.", "Tensors have x along a and y in the plane of a and b, and a Born tensor is that of the atom at its site's listed position, with a row for each direction of the field. An element's sites are numbered in the structure's order.", "The listed frequencies are harmonic, at Γ and transverse, with each degenerate set given once, and a negative one is imaginary. Stability away from Γ wasn't calculated.", "The remaining notes are on the crystal's structure and ground state.", "r²SCAN binds monovalent Cu in oxides too weakly against divalent Cu and the metal, by about 0.1 eV for each Cu atom in our test against measurement. So it makes Cu₂O unstable against CuO and Cu, though the real one is stable.", "Without a U, the gap in r²SCAN+rVV10 of a compound with moments on an open d shell can be several times too narrow.", "r²SCAN+rVV10 can choose the wrong magnetic order, or give one to a crystal that really has none."], "caution": "The crystal's structure or ground state is in some doubt; see the notes after the results.", "values": {"static_permittivity": null, "electronic_permittivity": 2.77, "ionic_permittivity": null, "refractive_index": 1.66, "principal_refractive_indices": [1.511, 1.644, 1.825], "birefringence": 0.314, "reflectance_below_the_gap": 0.062, "electronic_polarisability_Å3_per_formula_unit": 37.0, "static_permittivity_tensor": null, "electronic_permittivity_tensor": [[2.61, 0.11, -0.46], [0.11, 2.68, 0.01], [-0.46, 0.01, 3.03]], "born_charges_e": [{"site": "N1", "mean": -0.69, "tensor": [[-0.79, -0.08, 0.51], [0.09, -0.25, -0.15], [0.65, 0.1, -1.04]]}, {"site": "N2", "mean": -0.69, "tensor": [[-0.74, 0.16, 0.81], [0.09, -0.15, -0.16], [0.82, -0.2, -1.17]]}, {"site": "H1", "mean": 0.04, "tensor": [[-0.02, 0.05, 0.04], [0.08, 0.02, -0.08], [0.04, -0.04, 0.11]]}, {"site": "H2", "mean": 0.2, "tensor": [[0.17, 0.01, 0.02], [0.02, 0.28, -0.03], [0.02, -0.01, 0.14]]}, {"site": "H3", "mean": 0.18, "tensor": [[0.16, 0.05, 0.09], [0.03, 0.17, 0.04], [0.08, 0.05, 0.22]]}, {"site": "H4", "mean": 0.18, "tensor": [[0.16, -0.01, 0.03], [-0.08, 0.16, 0.07], [0.03, 0.02, 0.22]]}, {"site": "H5", "mean": 0.07, "tensor": [[0.14, -0.03, 0.03], [-0.09, 0.07, 0.03], [0.01, 0, 0.01]]}, {"site": "H6", "mean": 0.69, "tensor": [[0.34, -0.14, 0.17], [-0.08, 0.64, -0.57], [0.13, -0.51, 1.09]]}, {"site": "H7", "mean": 0.41, "tensor": [[0.53, 0.03, 0.06], [0.03, 0.26, -0.03], [0.05, -0.01, 0.44]]}, {"site": "H8", "mean": 0.03, "tensor": [[-0.05, 0, -0.16], [-0.11, 0.09, -0.04], [-0.12, -0.04, 0.03]]}, {"site": "H9", "mean": 0.25, "tensor": [[0.2, -0.02, 0.05], [-0.04, 0.36, 0.01], [0.04, 0.04, 0.19]]}, {"site": "H10", "mean": 0.26, "tensor": [[0.3, 0.03, 0.02], [0.07, 0.29, 0.05], [0.08, 0.12, 0.19]]}, {"site": "Cu", "mean": 1.69, "tensor": [[1.34, -0.32, -0.71], [0.09, 1.72, 0.15], [-0.66, 0.25, 2.02]]}, {"site": "C1", "mean": 1.72, "tensor": [[1.15, 0.44, 0.69], [0.07, 1.72, -0.88], [1.43, -0.48, 2.29]]}, {"site": "C2", "mean": -0.18, "tensor": [[-0.19, 0.12, 0.04], [0.04, -0.07, -0.01], [0.06, -0.16, -0.27]]}, {"site": "C3", "mean": -0.16, "tensor": [[-0.26, -0.13, 0.02], [-0.01, -0.07, 0.02], [0.03, 0.17, -0.14]]}, {"site": "C4", "mean": -0.21, "tensor": [[0.01, -0.26, 0.09], [-0.07, -0.54, 0.17], [-0.02, 0.12, -0.09]]}, {"site": "C5", "mean": 0.6, "tensor": [[0.72, 0.03, -0.7], [0, 0.02, -0.02], [-0.72, -0.06, 1.06]]}, {"site": "C6", "mean": -0.13, "tensor": [[-0.16, 0.02, 0.1], [0.19, 0.16, -0.06], [0.16, 0.05, -0.4]]}, {"site": "C7", "mean": 0.45, "tensor": [[0.52, -0.31, -0.68], [-0.27, -0.17, 0.21], [-0.68, 0.35, 1.0]]}, {"site": "C8", "mean": 0.01, "tensor": [[0.13, 0.44, -0.11], [0.12, -0.16, -0.01], [-0.33, -0.58, 0.07]]}, {"site": "O1", "mean": -1.34, "tensor": [[-0.79, 0.08, -0.12], [0.04, -1.45, 0.77], [-0.37, 0.81, -1.79]]}, {"site": "O2", "mean": -1.42, "tensor": [[-1.21, -0.3, -0.52], [-0.13, -1.21, 0.28], [-0.98, -0.17, -1.84]]}, {"site": "O3", "mean": -1.12, "tensor": [[-0.98, -0.01, -0.11], [-0.03, -1.06, 0.32], [-0.07, 0.29, -1.33]]}], "infrared_active_frequencies_cm-1": [-470, 58, 65, 76, 101, 116, 123, 128, 135, 158, 191, 201, 231, 238, 268, 279, 299, 337, 410, 453, 522, 528, 531, 606, 623, 648, 660, 685, 776, 819, 844, 854, 886, 941, 961, 972, 987, 1036, 1038, 1057, 1092, 1136, 1174, 1183, 1298, 1303, 1339, 1362, 1379, 1389, 1401, 1447, 1476, 1481, 1523, 1561, 1566, 1581, 1681, 3019, 3097, 3137, 3166, 3205, 3236, 3252, 3259, 3300, 3768], "permittivity_that_each_adds": null, "other_optical_frequencies_cm-1": [48, 70, 80, 99, 107, 118, 135, 149, 157, 166, 199, 202, 232, 246, 259, 304, 329, 414, 500, 507, 546, 624, 646, 651, 661, 676, 731, 741, 747, 776, 812, 826, 850, 884, 938, 960, 975, 989, 1037, 1056, 1089, 1138, 1155, 1254, 1285, 1308, 1334, 1362, 1392, 1401, 1402, 1461, 1476, 1536, 1552, 1603, 1635, 1644, 1658, 3020, 3097, 3135, 3168, 3207, 3240, 3254, 3284, 3300, 3746], "highest_polar_longitudinal_frequency_cm-1": 3770}, "structure": {"cell": {"a": 4.156, "b": 9.444, "c": 11.215, "alpha": 75.07, "beta": 85.74, "gamma": 79.32}, "sites": [["N", "2i", 0.2695, 0.9249, 0.87], ["N", "2i", 0.4025, 0.087, 0.2915], ["H", "2i", 0.0898, 0.4841, 0.1289], ["H", "2i", 0.1431, 0.2522, 0.4478], ["H", "2i", 0.1964, 0.8251, 0.3697], ["H", "2i", 0.1379, 0.71, 0.899], ["H", "2i", 0.2014, 0.4896, 0.753], ["H", "2i", 0.2431, 0.5739, 0.3382], ["H", "2i", 0.2596, 0.5168, 0.4816], ["H", "2i", 0.3234, 0.4338, 0.9102], ["H", "2i", 0.4547, 0.3062, 0.304], ["H", "2i", 0.4814, 0.8947, 0.2163], ["Cu", "1a", 0, 0, 0], ["C", "2i", 0.0356, 0.2914, 0.8598], ["C", "2i", 0.0821, 0.1415, 0.4697], ["C", "2i", 0.114, 0.902, 0.4267], ["C", "2i", 0.1278, 0.4418, 0.8481], ["C", "2i", 0.1968, 0.0435, 0.3961], ["C", "2i", 0.2816, 0.7887, 0.8454], ["C", "2i", 0.4635, 0.9972, 0.787], ["C", "2i", 0.4829, 0.7796, 0.7453], ["O", "2i", 0.1598, 0.1876, 0.9499], ["O", "2i", 0.1571, 0.7237, 0.2146], ["O", "2i", 0.294, 0.4836, 0.4064]], "relaxed_in": "r²SCAN+rVV10", "starting_structure": "a measured one from the Crystallography Open Database"}, "ground_state": {"method": "r²SCAN+rVV10", "program": "dft", "energy_above_hull_meV_per_atom": 182, "magnetic_order": "ferromagnetic", "kind_of_order_is_decided_in_this_method": false}, "notes_on_the_results": {"notes": ["The static permittivity is too unsure to count as a result. A vibration at Γ is imaginary, at 470i cm⁻¹, so in r²SCAN+rVV10 the crystal would distort, unless zero-point motion or heat holds it. The ions' response holds only at a minimum. Moving the atoms along the vibration at 470i cm⁻¹ would lower the space group to P1. From the electrons and the real vibrations alone, the static permittivity would be principal values of 3.00, 3.34 and 4.52, with a mean of 3.62. That leaves out a polar vibration that came out imaginary or at zero, so a real crystal's value may be far higher for a field along that vibration's dipole.", "The lowest optical vibration's kinetic energy is 94% H, and the highest one's 94% H.", "By site, the lowest vibration's kinetic energy is 93% H7.", "The structure's symmetry forbids piezoelectricity.", "For comparison, the crystal was relaxed again and calculated wholly in PBEsol, with a U of 7 eV on Cu, without dispersion forces. Its volume there is 13.0% larger. Its gap on the k-mesh is then 2.03 eV. That gives a mean electronic permittivity of 2.75 and no firm static one, with the lowest vibration at 338i cm⁻¹. That relaxation, and any run in PBEsol with phonons or Berry phases, count in this record's times, but not in its values.", "The remaining notes are on the crystal's structure and ground state.", "Its volume ends 7% smaller and its cell's a ends 12% shorter than in the measured structure from which it began. The calculation leaves out thermal and zero-point expansion.", "The magnetic order is undecided, since the lowest states are too close to rank with confidence."]}, "run_times": {"this_property": ["r²SCAN+rVV10 finite-difference Γ-point phonons with their ground state (47 atoms, 48 k-points, spin-polarised): 76 min on 16 vCPUs (Intel Xeon).", "r²SCAN+rVV10 single point with Berry-phase polarisation, 142 runs (47 atoms, 63 k-points, spin-polarised): 27 to 94 s each on 16 vCPUs (Intel Xeon), summing to 1.9 h.", "HSE06 single point (47 atoms, 12 k-points, spin-polarised): 38 s on 16 vCPUs (Intel Xeon).", "HSE06 DFPT permittivity and Born charges with their ground state (47 atoms, 12 k-points, further k-points of its own for the field's response, spin-polarised): 8.3 min on 32 vCPUs (Intel Xeon).", "PBEsol+U single point, 2 runs (47 atoms, 24 k-points, spin-polarised): 13 to 16 s each on 16 vCPUs (Intel Xeon).", "PBEsol+U search for the lowest filling of the orbitals (47 atoms, 8 k-points, spin-polarised, light settings): 13 s on 4 vCPUs (AMD EPYC).", "PBEsol+U relaxation, 3 runs (47 atoms, spin-polarised): from 19 s (24 k-points, 2 steps) to 49 s (24 k-points, 20 steps) on 16 vCPUs, summing to 92 s.", "PBEsol+U single point with band energies, 2 runs (47 atoms, 84 k-points, spin-polarised): 28 s (bands at 66 k-points) and 77 s (bands at 112 k-points) on 16 vCPUs.", "PBEsol+U DFPT Γ-point phonons, permittivity and Born charges with their ground state (47 atoms, 36 k-points, further k-points of its own for the field's response, spin-polarised): 4.3 min on 16 vCPUs (Intel Xeon).", "Together these used 57 vCPU-hours."]}}